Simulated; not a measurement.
{"formula": "AgAu5Zn4", "space_group": "P4/mmm", "property": "Bader charges", "method": {"name": "r²SCAN, with Bader's analysis of the density", "program": "our DFT code", "known_error": "In our tests on over 100 crystals, our DFT code's and VASP's mean charges of an element differed by 0.01 e in the median, and by about 0.3 e at most, in perchlorates, where our DFT code's match a calculation with all the electrons."}, "notes": ["Sites are numbered by element in the order of the structure's list, and are given only where an element's atoms differ by 0.05 e or more.", "A Bader charge is not an oxidation state: in a salt it's usually smaller, and in an alloy it also counts how the atoms share the space.", "Our own script averages the atoms' charges, and gives any maximum of the density on a bond between two like atoms of a non-metal or metalloid to those atoms.", "Electrons between the atoms, as in an electride, count as an atom's unless the density has a maximum there.", "The values leave out spin–orbit coupling."], "values": {"mean_charges_e": {"Ag": 0.2, "Au": -0.55, "Zn": 0.63}, "charges_of_unlike_sites_e": {"Au1": -0.62, "Au2": -0.44, "Au3": -0.62}, "mean_basin_volumes_Å3": {"Ag": 16.2, "Au": 19.8, "Zn": 11.2}}, "structure": {"cell": {"a": 3.066, "c": 16.991}, "sites": [["Ag", "1a", 0, 0, 0], ["Au", "1d", 0.5, 0.5, 0.5], ["Au", "2h", 0.5, 0.5, 0.1136], ["Au", "2h", 0.5, 0.5, 0.305], ["Zn", "2g", 0, 0, 0.207], ["Zn", "2g", 0, 0, 0.4024]], "relaxed_in": "r²SCAN", "starting_structure": "a calculated one from the Alexandria database"}, "ground_state": {"method": "r²SCAN", "program": "our DFT code", "energy_above_hull_meV_per_atom": 8, "magnetic_order": "none"}, "run_times": {"this_property": ["Our DFT code, r²SCAN single point with Bader charges (10 atoms, 576 k-points): 33 s on 4 vCPUs (AMD EPYC)."]}}